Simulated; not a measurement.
{"formula": "MoSe2", "space_group": "R3m", "property": "phonon-limited carrier mobility", "of": {"carriers": "holes"}, "method": {"name": "Iterated Boltzmann equation with all phonons and electron–phonon matrix elements in PBEsol at the structure given, dipoles and quadrupoles included, on bands that our own script fitted to HSE06's, without spin–orbit coupling", "program": "ABINIT 10.8.3, and our DFT code for HSE06's bands", "known_error": "It leaves out defects, dopants and two-phonon scattering, and in our tests on ten mobilities it gave 0.7 to 3.2 times the measured value, and typically 1.7 times. None of those ten was across layers, where GaSe's electrons got 5 to 6.5 times their measured mobility."}, "notes": ["The conductivity mass is the harmonic mean over three axes.", "Values without an axis are means over directions."], "caution": "Some of these results are doubtful; see the notes after them.", "values": {"drift_mobility_300K_cm2_per_V_s": 180, "drift_mobility_by_axis_300K_cm2_per_V_s": {"a": 220, "c": 100}, "weighted_mobility_300K_cm2_per_V_s": 140, "diffusion_coefficient_300K_cm2_per_s": 4.7, "momentum_relaxation_time_300K_fs": 90, "acoustic_branches_share_of_resistance_to_nearest_5_percent": null, "conductivity_mass_300K_in_electron_masses": 0.87, "conductivity_mass_by_axis_300K_in_electron_masses": {"a": 0.79, "c": 1.1}, "density_of_states_mass_of_all_valleys_300K_in_electron_masses": 0.86, "effective_density_of_states_300K_1e19_per_cm3": 2.0, "modelled_seebeck_coefficient_at_1e18_per_cm3_300K_microvolt_per_K": 430, "modelled_highest_power_factor_300K_microwatt_per_cm_K2": 18, "electronic_permittivity": 12.0, "static_permittivity": 12.4, "highest_phonon_energy_meV": 43}, "structure": {"cell": {"a": 3.308, "c": 19.604}, "sites": [["Mo", "3a", 0, 0, 0], ["Se", "3a", 0, 0, 0.2489], ["Se", "3a", 0, 0, 0.4178]], "relaxed_in": "r²SCAN+rVV10", "starting_structure": "a calculated one from the Open Quantum Materials Database"}, "ground_state": {"method": "r²SCAN+rVV10", "program": "our DFT code", "energy_above_hull_meV_per_atom": 0, "magnetic_order": "none"}, "notes_on_the_results": {"notes": ["The mobility isn't shown to be converged with the carriers' mesh of wavevectors.", "The holes lie in one valley at the zone-boundary point k = (0, 0, 1.5) in the cell's reciprocal vectors. The band's next maximum is 0.39 eV further from the gap, in six valleys near k = (0.33, 0.33, 0.5) in the cell's reciprocal vectors. The valleys' places and number are PBEsol's.", "The acoustic phonons (the three lowest branches) cause about 50% of the resistance, as found by a run with them alone.", "The permittivities are PBEsol's, with its gap widened by 0.54 eV, as much as HSE06 widens it between PBEsol's edges. 1/ε∞ − 1/ε₀, together with the polar phonons' energy, sets how strongly those of long wavelength scatter. At shorter wavelengths the scattering keeps more of PBEsol's own screening.", "The Seebeck coefficient and the power factor are from a model with these carriers alone, in which the conductivity is a power of the energy, fitted to the Boltzmann equation's solution. The power factor is the highest within the doping that the model covers, at about 3 × 10¹⁹ per cm³. The model leaves out scattering by dopants, screening by their carriers, and phonon drag. In our tests on 19 samples of seven crystals, within the doping that it covers, it gave 0.3 to 1.4 times the measured Seebeck coefficients, and typically 0.8 times. It gave 1.2 to 6 times four measured power factors.", "With PBEsol's own bands (conductivity mass 0.99 mₑ) and electronic permittivity (13.6), the mobility would be about 0.82 times as high. With a third as many wavevectors for the carriers, the mobility is 26% higher, so the value isn't converged. That is for the mean. The coarser mesh gives 270 in the basal plane and 140 along c, so the mobility isn't converged along c. That coarser mesh, or one like it, gave the acoustic phonons' share and the values on PBEsol's own bands, which may be far off, so the share isn't among the values.", "The phonon that bends the layers is hard to interpolate, and its speed wasn't corrected, so the scattering by it may be wrong.", "The remaining notes are on the crystal's structure and ground state.", "At its size, the gap in r²SCAN+rVV10 is typically 20 to 40% too narrow, by our tests, and can be under half the real one."]}, "run_times": {"this_property": ["ABINIT, PBEsol search for band valleys with its ground state (3 atoms): 2.1 min on 32 vCPUs (AMD EPYC).", "ABINIT, PBEsol DFPT electron–phonon coupling with its ground state and iterative Boltzmann mobilities (3 atoms, 5×5×5 q-mesh, k-meshes up to 46×46×46 near the band edge): 2.5 h on 60 vCPUs (AMD EPYC)."]}}